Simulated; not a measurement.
{"material": "amorphous In₃₅Sn₃₅Mg₃₀ oxide", "nominal_atomic_percent": {"In": 13.86, "Mg": 11.88, "O": 60.4, "Sn": 13.86}, "how_its_cells_were_made": "The learned potential PET-MAD-S 1.6 cooled 6 melts of about 101 atoms (starting temperature 3500 to 3900 K) at 77 to 260 K/ps, with its pressure corrected to DFT's, to 45% of their starting temperature, and then to 300 K in a few ps. VASP, in r²SCAN+rVV10 without spin, then relaxed each glass's atoms and volume at 0 K. Springs kept the hot anions from pairing. So fast a quench leaves more disorder than a real glass has, and the composition may really crystallise or unmix.", "cell": "Number 2 of 6. One cell's values scatter about the glass's.", "atoms_in_the_cell": {"In": 14, "Mg": 12, "O": 61, "Sn": 14}, "structure": {"method": "A learned potential's quench, last relaxed in r²SCAN+rVV10 by our DFT code.", "cubic_cell_side_angstrom": 10.797, "positions_angstrom": {"In": [[9.61, 0.52, 7.64], [2.38, 4.49, 0.76], [1.75, 8.99, 3.9], [5.55, 4.33, 8.91], [2.58, 2.23, 9.36], [5.2, 0.79, 7.98], [2.18, 7.89, 1.09], [5.38, 8.08, 3.4], [10.52, 0.66, 3.77], [5.26, 7.3, 10.39], [0.62, 6.09, 6.38], [9.59, 7.09, 0.62], [7.9, 6.0, 3.69], [7.0, 10.39, 5.05]], "Mg": [[1.81, 0.42, 6.5], [7.52, 9.77, 2.06], [3.96, 9.09, 6.51], [8.5, 6.18, 7.64], [7.62, 1.39, 10.18], [5.65, 6.49, 6.62], [3.93, 0.55, 3.88], [3.36, 6.44, 4.47], [10.46, 8.03, 8.54], [10.47, 4.85, 9.13], [9.29, 8.49, 5.29], [5.05, 2.06, 0.79]], "O": [[4.49, 1.01, 9.94], [3.13, 6.35, 10.78], [6.26, 5.55, 10.55], [0.92, 3.48, 10.02], [0.69, 8.66, 10.21], [9.82, 5.42, 4.4], [1.81, 1.04, 3.45], [5.62, 10.13, 3.6], [3.48, 4.16, 9.37], [4.56, 4.91, 5.36], [1.42, 6.79, 4.54], [10.65, 9.5, 4.39], [0.67, 10.14, 7.83], [5.87, 8.49, 1.32], [1.4, 9.66, 1.84], [10.73, 0.99, 1.44], [6.93, 4.9, 7.28], [0.91, 6.29, 8.69], [9.28, 6.59, 9.46], [9.14, 9.08, 1.09], [6.0, 3.14, 2.19], [1.64, 0.45, 10.26], [8.45, 5.69, 1.7], [8.43, 2.66, 1.47], [0.59, 6.57, 1.68], [7.25, 0.59, 8.45], [9.62, 1.22, 9.91], [2.92, 10.14, 5.19], [7.19, 4.06, 4.41], [4.84, 6.34, 8.45], [10.1, 4.62, 7.17], [6.58, 1.66, 4.94], [8.33, 0.3, 3.34], [9.59, 2.6, 3.95], [6.41, 2.96, 10.28], [9.14, 9.53, 9.03], [3.99, 2.56, 4.39], [3.29, 7.87, 2.92], [8.52, 9.97, 6.38], [6.71, 0.42, 0.84], [2.55, 5.32, 6.8], [7.7, 8.09, 4.01], [4.64, 7.62, 5.38], [2.8, 8.05, 7.89], [3.33, 10.68, 7.78], [1.2, 3.96, 4.98], [5.75, 9.97, 6.74], [9.91, 7.4, 6.76], [0.59, 3.86, 1.85], [3.04, 2.54, 0.81], [2.33, 2.28, 7.23], [9.1, 4.0, 10.24], [8.63, 2.4, 6.8], [0.06, 1.29, 5.99], [4.06, 0.36, 1.79], [3.02, 4.97, 2.86], [5.2, 2.8, 7.29], [3.51, 8.99, 10.55], [7.18, 7.54, 7.29], [5.81, 5.98, 3.06], [5.93, 9.1, 9.52]], "Sn": [[10.3, 10.26, 10.75], [2.22, 9.61, 9.04], [6.89, 3.18, 6.25], [3.09, 3.55, 5.94], [4.9, 4.21, 3.49], [2.09, 0.78, 1.52], [10.22, 3.2, 5.75], [2.86, 6.12, 8.64], [10.28, 2.76, 0.5], [5.1, 10.15, 0.32], [0.71, 5.25, 3.31], [7.49, 4.29, 0.62], [7.69, 2.24, 3.31], [7.31, 9.34, 8.06]]}}, "density": {"method": "The volume that VASP's r²SCAN+rVV10 gave after the learned potential's quench.", "known_error": "It was 4% from the measured density (root mean square) in 45 oxide glasses and dense films.", "g_per_cm3": 5.99}, "thermal_conductivity": {"method": "Calculated by the harmonic theory of Allen and Feldman, in r²SCAN+rVV10 without spin, by our plane-wave PAW DFT code. That relaxed the cell's atoms again at its volume, to 0.003 eV/Å, and found its force constants by perturbation theory, at 500 eV and Γ. They were interpolated to 4×4×4 wavevectors, with the long-ranged forces of the Born charges. A mode's diffusivity sums its couplings to the others by the heat flux, and we gave that sum's delta function a Gaussian's standard deviation of 1.1 meV, which is four spacings of the lower half of the modes. The modes have Bose–Einstein statistics, and the structure is frozen at every temperature. Anharmonicity, the long free paths of sound waves, any electrons' heat and a film's interfaces are left out.", "known_error": "It usually reads low, and it failed its check on films. For about 55 bulk oxide glasses at room temperature, it gave a median 0.8 of the measured value, and 0.65 to 1.1 for eight in ten. About a quarter of those were measured as diffusivities, which we multiplied by our own heat capacities. For 19 oxide and nitride films the median was 0.8 too, but that range was 0.5 to 1.6, and it predicted the changes between one laboratory's films no better than assuming none. In–Zn and In–Ga–Zn oxides read 0.45 to 0.75, and no oxide of Hf or Zr could be checked. Other temperatures are nearly unchecked, and the cold values can be much lower still, as Si₃N₄'s was at 100 K.", "at_300_k_w_per_m_k": 0.838, "along_x_y_and_z_at_300_k_w_per_m_k": [0.845, 0.877, 0.792], "by_temperature_w_per_m_k": {"100 K": 0.422, "150 K": 0.585, "200 K": 0.701, "250 K": 0.782, "300 K": 0.838, "400 K": 0.906, "500 K": 0.942, "600 K": 0.964}}, "dielectric_response": {"method": "Perturbation theory in r²SCAN+rVV10 by our DFT code, on a shifted 2×2×2 mesh, with the ions' part from the harmonic modes at Γ. One soft mode can dominate that part in a cell.", "known_error": "These weren't themselves checked against measurements. In 356 oxide cells both constants were a median 2% above those of a method in VASP, whose static constant erred by about 25% against measured oxides. That one was 1.6 to 1.8 times too high for five of nine films with much La or Zr, and only 0.4 to 0.6 of the four highest measured constants, those of Nb₂O₅, SrTa₂O₆, LaLuO₃ and a bismuth borate.", "electronic_dielectric_constant": 4.04, "static_dielectric_constant": 14.3, "mean_born_charges_e": {"In": 3.24, "Mg": 2.11, "O": -2.06, "Sn": 3.94}}, "notes_on_the_results": {"remarks": ["2 of the 6 melts showed Bragg peaks at first, and ended amorphous only when cooled again, faster."]}, "run_times": ["r²SCAN+rVV10 relaxation, perturbation theory with a field and Allen–Feldman sums in our DFT code (101 atoms): 577 s on 16 vCPUs (AMD EPYC)."]}